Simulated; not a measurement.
{"formula": "GaAs", "space_group": "P6_3mc", "property": "point defect", "of": {"defect": "As on Ga's site"}, "method": {"name": "HSE06 supercell at one k-point, with the atoms held where r²SCAN left them after a search in PBEsol, and corrected for its size", "program": "VASP 6.6.1, with our DFT code for the band gap and the permittivities, and pydefect 0.10.1 for the correction", "known_error": "This sort of defect wasn't checked systematically, but donors' levels deeper than 0.1 eV were 0.3 eV from measured ones on average, and anion vacancies' 0.5 eV."}, "notes": ["Charges from +2 to 0 were calculated, in a supercell of 48 atoms whose images lie 10.4 Å apart. There, at one mean-value k-point, away from Γ, VASP relaxed ten defect structures with PBEsol, and then, with r²SCAN, the best at each charge that the defect held. A relaxation stops, often at its first step in the second functional, once it is predicted to gain under 4 meV more in the first or 8 meV in the second, and that gain is counted. One that runs out of steps may have up to 50 meV left. The size correction (after Kumagai and Oba) uses a static permittivity of 12.7 to 13.4 by axis.", "Only the nearest neighbours are listed, so longer bonds may be left out."], "caution": "Some of these results are doubtful; see the notes after them.", "values": {"host_band_gap_eV": 1.34, "stable_charges": [2, 1, 0], "further_charges_may_be_stable": true, "transition_levels": [{"charges": "+2/+1", "above_valence_band_eV": 0.37, "below_conduction_band_eV": 0.98}, {"charges": "+1/0", "above_valence_band_eV": 0.73, "below_conduction_band_eV": 0.61}]}, "structure": {"cell": {"a": 3.994, "c": 6.587}, "sites": [["Ga", "2b", "1/3", "2/3", 0], ["As", "2b", "1/3", "2/3", 0.3739]], "relaxed_in": "r²SCAN", "starting_structure": "a calculated one from the Open Quantum Materials Database"}, "ground_state": {"method": "r²SCAN", "program": "our DFT code", "energy_above_hull_meV_per_atom": 11, "magnetic_order": "none"}, "notes_on_the_results": {"notes": ["VASP then ran HSE06 on three of the defect's structures and on the perfect cell, with the atoms held. Those are the states that were stable in r²SCAN or might become so, and the hybrid hasn't tested any other charge. The valence-band top is the perfect cell's highest level, moved by r²SCAN's step from its k-point to the true top, and the gap of 1.3 eV is HSE06's by our DFT code.", "As the Fermi level rises through the gap, the defect's charge goes from +2 to +1, then 0. (+2/+1) lies 0.37 eV above the valence-band top and 0.98 eV below the conduction-band bottom. (+1/0) lies 0.73 eV above the valence-band top and 0.61 eV below the conduction-band bottom. No negative state was found to be stable in the gap.", "Counting from the valence-band top, the study from r²SCAN's energies, in the same gap, has (+2/+1) at 0.19 eV; (+1/0) at 0.60 eV.", "At a charge of +2, it has 4 As at 2.46 to 2.49 Å, where Ga had 4 As at 2.45 Å. At a charge of +1, with one unpaired electron and 79% of the atoms' spin on five As, it has 4 As at 2.52 to 2.56 Å, where Ga had 4 As at 2.45 Å. At a charge of 0, it has 4 As at 2.57 to 2.61 Å, where Ga had 4 As at 2.45 Å.", "No run was made at a negative charge, since the search stops where PBEsol shows no level of the defect's own for more electrons, so such a state isn't ruled out.", "The remaining notes are on the crystal's structure and ground state.", "The crystal lies 11 meV per atom above another structure of this formula, a measured one (COD 9008845) in space group F-43m.", "At its size, the gap in r²SCAN is typically 20 to 40% too narrow, by our tests, and can be under half the real one."]}, "run_times": {"this_property": ["Our DFT code, r²SCAN single point (4 atoms, 144 k-points): 5 s on 4 vCPUs (AMD EPYC).", "Our DFT code, HSE06 single point with band energies (4 atoms, 196 k-points, bands at 1 k-point): 20 s on 16 vCPUs (AMD EPYC).", "Our DFT code, r²SCAN single point with band energies (4 atoms, 320 k-points, bands at 4 k-points): 7 s on 4 vCPUs (AMD EPYC).", "Our DFT code, r²SCAN DFPT Γ-point phonons, permittivity and Born charges with their ground state (4 atoms, 320 k-points, 1,152-point k-mesh for the density and further k-points of its own for the field's response): 88 s on 4 vCPUs (AMD EPYC).", "pydefect, finite-size charge corrections, 9 runs: 2 to 3 s each on 4 vCPUs (Intel Xeon), summing to 22 s.", "Its runs, timed or not, include those on the perfect crystal, and the semilocal search for the defect's structures."]}}